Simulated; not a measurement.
{"formula": "BeS", "space_group": "F-43m", "property": "core-level shift in X-ray photoemission", "of": {"line": "S 2p", "reference": "2H-TaS₂, in space group 194"}, "method": {"name": "r²SCAN without spin–orbit coupling, with a core electron taken out of one atom in a supercell of 32 atoms, and the valence electrons relaxed (ΔSCF). Our own script subtracts the reference crystal's result", "program": "VASP 6.6.1, with our DFT code and pydefect 0.10.1 for a charged supercell's images", "known_error": "In our tests on 31 lines of mostly covalent crystals with a gap and no oxygen or halogen, it missed the measured shifts by 0.3 eV on average, usually too high, and by about 0.9 in diamond, AlN and ZnS, while in ionic oxides most shifts were about 1 eV too high."}, "notes": ["The hole leaves the supercell charged. The screening part includes a correction of +0.54 eV for its periodic images, with the electrons' permittivity of 4.9 that our DFT code gives in r²SCAN.", "Counted from the valence band's top, as the known error's measurements of such crystals are too, a shift tells as much of that top as of the atom's charge. Counted from the Fermi level, as most spectra are, the line would lie higher by up to that top's real distance from the conduction band. The top is r²SCAN's, whose error differs between kinds of state, so a small shift between two crystals with unlike tops may be the functional's.", "A positive shift is a higher binding energy than the reference's. The initial-state part is from the level's depth in the ground state, and the screening part is positive where the hole is screened less well than in the reference. Satellites, vibrations and surfaces are left out.", "The level's depth is from the crystal's own cell, and the screening part from two runs of the supercell with the same settings, with the hole and without. There the hole's atom is a species of its own, and the others may have softer PAW files.", "The reference was calculated at its measured structure.", "The remaining notes are on the crystal's structure and ground state.", "The gap in r²SCAN is typically 20 to 30% too narrow, by our tests."], "values": {"binding_energy_from_the_valence_band_top_eV": 160.91, "binding_energy_shift_eV": 0.1, "initial_state_part_eV": -1.1, "screening_part_eV": 1.2, "counted_from": "the valence band's top", "reference_counted_from": "the Fermi level"}, "structure": {"cell": {"a": 4.869}, "sites": [["Be", "4a", 0, 0, 0], ["S", "4c", 0.25, 0.25, 0.25]], "relaxed_in": "r²SCAN", "starting_structure": "a measured one from the Crystallography Open Database"}, "ground_state": {"method": "r²SCAN", "program": "our DFT code", "energy_above_hull_meV_per_atom": 0, "magnetic_order": "none"}, "run_times": {"this_property": ["Our DFT code, r²SCAN DFPT permittivity and Born charges with their ground state (2 atoms, 7×7×7 k-mesh, 7×7×7 k-mesh for the density and further k-points of its own for the field's response): 4 s on 4 vCPUs (AMD EPYC).", "pydefect, image-charge correction: 2 s on 4 vCPUs (AMD EPYC).", "Its runs, timed or not, include those on its reference."]}}